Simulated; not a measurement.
{"formula": "BaTiO3", "space_group": "P6_3/mmc", "property": "lattice thermal conductivity", "of": {"temperature_K": 300}, "method": {"name": "harmonic phonons by finite displacements in r²SCAN", "program": "Our DFT code for the forces and phonopy 4.13 for the interpolation, with our own scripts for the force constants and sums", "known_error": "In our tests of r²SCAN, 11 of 136 crystals with a measured structure had an imaginary mode, and in 7 crystals whose lowest mode was at 20i to 73i cm⁻¹, VASP's lay within 9 cm⁻¹ of it."}, "notes": ["The remaining notes are on the crystal's structure and ground state.", "The crystal lies 8 meV per atom above another structure of this formula, a measured one (COD 9016624) in space group R3m.", "A real form can lie above another if it is made at high pressure or temperature. DFT can also misrank two forms, as r²SCAN puts rutile above anatase, and hcp Co above bcc.", "The gap in r²SCAN is typically 20 to 30% too narrow, by our tests."], "caution": "Some of these results are doubtful; see the notes after them.", "structure": {"cell": {"a": 5.727, "c": 13.954}, "sites": [["Ba", "2b", 0, 0, 0.25], ["Ba", "4f", "1/3", "2/3", 0.097], ["Ti", "2a", 0, 0, 0], ["Ti", "4f", "1/3", "2/3", 0.6537], ["O", "6h", 0.5179, 0.0358, 0.25], ["O", "12k", 0.1652, 0.3304, 0.5806]], "relaxed_in": "r²SCAN", "starting_structure": "a measured one from the Crystallography Open Database"}, "values": {"conductivity_W_per_m_K": null}, "ground_state": {"method": "r²SCAN", "program": "our DFT code", "energy_above_hull_meV_per_atom": 8, "magnetic_order": "none"}, "notes_on_the_results": {"notes": ["No conductivity was calculated, since the Boltzmann equation needs every phonon to be real.", "There are imaginary modes at 4 of the 4 wavevectors that were calculated. The lowest calculated mode is 123i cm⁻¹ at Γ. It has 52% of its kinetic energy on O and 47% on Ti, and moves the atoms mostly along c. So the crystal would distort at 0 K, unless zero-point motion prevents it. Heat can make such a structure stable, which harmonic phonons can't show."]}, "run_times": {"this_property": ["Our DFT code, r²SCAN single point (30 atoms, 144 k-points): 35 s on 4 vCPUs (AMD EPYC).", "Our DFT code, r²SCAN single point, 49 runs: from 34 s (30 atoms, 144 k-points) to 94 s (60 atoms, 72 k-points) on 16 vCPUs (AMD EPYC), summing to 57 min.", "Our DFT code, r²SCAN DFPT permittivity and Born charges with their ground state (30 atoms, 50 k-points, 50-point k-mesh for the density and further k-points of its own for the field's response): 27 s on 16 vCPUs (AMD EPYC).", "phonopy, phonon spectrum and thermal properties from given force constants (30 atoms): 6 s on 4 vCPUs (AMD EPYC).", "phonopy, phonon density of states from given force constants (30 atoms): 3 s on 4 vCPUs (AMD EPYC).", "Together these used 15 vCPU-hours."]}}